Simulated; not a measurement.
{"property": "binding energies and charge levels of a defect pair", "host": "bixbyite Y₂O₃", "formula": "Y2O3", "space_group": "Ia-3", "defect": "N on a site of O next to a vacancy of O", "symbol": "N_O–v_O", "method": "The defects' values and the gaps are calculated by DFT, and not measured. The main ones are the hybrid HSE06's, with PBE0's and r²SCAN's beside them where those were obtained. The program is the DFT code, a plane-wave PAW code, at 420 eV, with one mean-value k-point in each supercell. In every functional the cell is held at r²SCAN's lattice, and the host's sites and the distances between them are r²SCAN's. At each charge r²SCAN relaxed many starts in the small cell (sites, bonds made or broken, spins and random moves), and the best of those in the main cell. HSE06 then relaxed the best few at the charges that might be stable, with further starts where a carrier might settle on one atom. PBE0, whose gap is wider, relaxed HSE06's lowest states again. Charged cells have Kumagai and Oba's correction (Phys. Rev. B 89, 195205), by our own code, with the static permittivity. Band edges are the perfect crystal's in the same functional, a hybrid's from a coarse mesh plus r²SCAN's change to a fine one, and they aren't shifted to the measured gap. As a check of the size, r²SCAN's lowest structures were relaxed again in the large cell. There is no spin–orbit coupling, dispersion term or vibrational energy. Each run's spin is collinear and fixed. Open shells with no net spin were tried only on dangling bonds in a covalent crystal, or where some moments had turned over by themselves. Holes on separate anions were mostly tried only with parallel spins, so their net spin is undecided.", "known_error": "Against 60 measured levels of pairs, most of them in Si and none a deep one in an oxide, this method's HSE06 missed by 0.09 eV on average and by at most 0.42, so close levels or spins may be in the wrong order, and 14 of the 60 came out metastable or at or beyond a band's edge. Against 18 measured binding energies HSE06 missed by 0.21 eV on average and by at most 0.74, nearly always binding too strongly. Other functionals' values weren't checked against measurements. Levels in wide-gap oxides and nitrides are probably less sure, since they move with the share of exact exchange. The large cell moved about 95% of r²SCAN's levels and bindings by 0.09 eV or less, though it tends to move a layered host's further. Searching 61 defects again, with three times the random moves, found a lower state in HSE06 for 5 of them, by 0.2 to 0.5 eV, and at 7 of 183 stable charges.", "definitions": "The two parts are nearest neighbours of their kinds of site, except where an atom has left its site and joins them, and an interstitial lies beside its partner or on an atom beside it. A binding energy is the separate parts' energy less the pair's, so it's positive where they attract. At a fixed charge the parts share it in the cheapest way that their counted states allow, which may leave a hole (h⁺) or an electron (e⁻) to the crystal. At a given Fermi level each has its own stable charge, and electrons come and go at that level. A neutral defect is the lowest of its neutral state and its charged ones with their carriers given to the crystal, at the band's edge or self-trapped. Each charge has the lowest sites, shape and spin that were found for it, so a level may join states on unlike sites. Levels are thermodynamic. Stable charges, structures and unlabelled values are HSE06's. A level at or just beyond an edge is of a localised state, and may lie inside the real gap, above all where HSE06's is too narrow. Another functional's values are for the same charges, from its own valence band, and may lie outside its own gap. They're left out where no such state was obtained in it, or its lowest isn't counted. A state isn't counted if a carrier has over 30% of its weight spread on the far half of the atoms, so shallow, hydrogen-like levels are missing, and such a donor or acceptor shows as charged across the gap. Nor is one in which the host breaks down at an extreme charge, by joining its anions with more holes than the parts bring or by further atoms leaving their sites, though most that have a milder charge's shape do count, as do most pairs with v_O at +2. Such states weren't searched in full. A state's energy is its cell's less the perfect cell's, with its electrons exchanged at the valence band's top and no reservoir for its atoms. Its nearest atoms are in Å from its middle. An atom's moment is the spin in its share of the cell, which can be a neighbour's dangling bond's. A small v is a vacancy.", "notes_with_values_in_HSE06_unless_they_name_another_method": ["Some of these results are doubtful; see the notes after them."], "band_gap_eV": {"HSE06": 5.66, "PBE0": 6.38, "r2SCAN": 4.68}, "binding_energies": {"at_fixed_charge": [{"reaction": "N_O(+4) + v_O(+2) → N_O–v_O(+6)", "binding_eV": {"HSE06": -2.26, "PBE0": -2.27, "r2SCAN": -2.21, "r2SCAN_in_the_large_cell": -2.14}}, {"reaction": "N_O(+3) + v_O(+2) → N_O–v_O(+5)", "binding_eV": {"HSE06": -1.26, "PBE0": -1.27, "r2SCAN": -1.25, "r2SCAN_in_the_large_cell": -1.21}}, {"reaction": "N_O(+2) + v_O(+2) → N_O–v_O(+4)", "binding_eV": {"HSE06": -0.51, "PBE0": -0.51, "r2SCAN": -0.42, "r2SCAN_in_the_large_cell": -0.38}}, {"reaction": "N_O(0) + v_O(+2) → N_O–v_O(+2)", "binding_eV": {"HSE06": 0.17, "PBE0": 0.17, "r2SCAN": 0.2, "r2SCAN_in_the_large_cell": 0.22}}, {"reaction": "N_O(-1) + v_O(+2) → N_O–v_O(+1)", "binding_eV": {"HSE06": 0.93, "PBE0": 0.93, "r2SCAN": 0.95, "r2SCAN_in_the_large_cell": 0.92}}, {"reaction": "N_O(-1) + v_O(+1) → N_O–v_O(0)", "binding_eV": {"HSE06": 0.45, "PBE0": 0.45, "r2SCAN": 0.45, "r2SCAN_in_the_large_cell": 0.44}}, {"reaction": "N_O(-1) + v_O(0) → N_O–v_O(-1)", "binding_eV": {"HSE06": 0.09, "PBE0": 0.09, "r2SCAN": 0.09, "r2SCAN_in_the_large_cell": 0.09}}, {"reaction": "N_O(-1) + v_O(-1) → N_O–v_O(-2)", "binding_eV": {"HSE06": -0.13, "PBE0": -0.13, "r2SCAN": -0.13, "r2SCAN_in_the_large_cell": -0.13}}], "by_fermi_level_in_HSE06": [{"fermi_level": "the host's own trapped hole's", "reaction": "N_O(+4) + v_O(+2) → N_O–v_O(+6)", "binding_eV": {"HSE06": -2.26}}, {"fermi_level": "mid-gap", "reaction": "N_O(-1) + v_O(+2) → N_O–v_O(+1)", "binding_eV": {"HSE06": 0.93}}, {"fermi_level": "the conduction band's bottom", "reaction": "N_O(-1) + v_O(-1) → N_O–v_O(-2)", "binding_eV": {"HSE06": -0.13}}], "between_neutral_defects_in_HSE06": {"binding_eV": {"HSE06": 2.2}, "with_their_carriers_in_the_crystal": []}, "further_apart_in_r2SCAN": {"charge": 1, "about": "Some pairings beyond nearest neighbours, on the nearest pair's kinds of site, each relaxed once at its spin, with no search. A negative energy means that it's bound more strongly.", "pairings": [{"sites_apart_Å": 3.93, "energy_above_the_nearest_pair_eV": {"r2SCAN": 0.38}}, {"sites_apart_Å": 4.24, "energy_above_the_nearest_pair_eV": {"r2SCAN": 0.24}}, {"sites_apart_Å": 4.55, "energy_above_the_nearest_pair_eV": {"r2SCAN": 0.22}}, {"sites_apart_Å": 4.57, "energy_above_the_nearest_pair_eV": {"r2SCAN": 0.16}}, {"sites_apart_Å": 4.67, "energy_above_the_nearest_pair_eV": {"r2SCAN": 0.46}}, {"sites_apart_Å": 4.67, "energy_above_the_nearest_pair_eV": {"r2SCAN": 0.47}}, {"sites_apart_Å": 4.87, "energy_above_the_nearest_pair_eV": {"r2SCAN": 0.52}}]}}, "stable_charges_in_HSE06": [6, 5, 4, 2, 1, 0, -1, -2], "charge_transition_levels": [{"transition": "(+6/+5)", "above_valence_band_eV": {"HSE06": 0.35, "PBE0": 0.73, "r2SCAN": -0.53, "r2SCAN_in_the_large_cell": -0.47}, "below_conduction_band_in_HSE06_eV": 5.31}, {"transition": "(+5/+4)", "above_valence_band_eV": {"HSE06": 0.45, "PBE0": 0.81, "r2SCAN": -0.38, "r2SCAN_in_the_large_cell": -0.31}, "below_conduction_band_in_HSE06_eV": 5.21}, {"transition": "(+4/+2)", "above_valence_band_eV": {"HSE06": 1.44, "PBE0": 1.82, "r2SCAN": 0.6, "r2SCAN_in_the_large_cell": 0.64}, "below_conduction_band_in_HSE06_eV": 4.22}, {"transition": "(+2/+1)", "above_valence_band_eV": {"HSE06": 1.68, "PBE0": 2.07, "r2SCAN": 0.95, "r2SCAN_in_the_large_cell": 1.01}, "below_conduction_band_in_HSE06_eV": 3.98}, {"transition": "(+1/0)", "above_valence_band_eV": {"HSE06": 3.53, "PBE0": 3.9, "r2SCAN": 2.76, "r2SCAN_in_the_large_cell": 2.77}, "below_conduction_band_in_HSE06_eV": 2.13}, {"transition": "(0/-1)", "above_valence_band_eV": {"HSE06": 4.55, "PBE0": 4.93, "r2SCAN": 3.84, "r2SCAN_in_the_large_cell": 3.84}, "below_conduction_band_in_HSE06_eV": 1.11}, {"transition": "(-1/-2)", "above_valence_band_eV": {"HSE06": 5.61, "PBE0": 6.01, "r2SCAN": 4.77, "r2SCAN_in_the_large_cell": 4.75}, "below_conduction_band_in_HSE06_eV": 0.05}], "levels_of_metastable_charges_between": [{"transition": "(+4/+3)", "above_valence_band_eV": {"HSE06": 1.5, "r2SCAN": 0.68}, "below_conduction_band_in_HSE06_eV": 4.16}, {"transition": "(+3/+2)", "above_valence_band_eV": {"HSE06": 1.38, "r2SCAN": 0.51}, "below_conduction_band_in_HSE06_eV": 4.28}], "parts_alone": {"N_O": {"stable_charges_in_HSE06": [4, 2, 0, -1], "charge_transition_levels": [{"transition": "(+4/+2)", "above_valence_band_eV": {"HSE06": 1.28, "PBE0": 1.65, "r2SCAN": 0.44, "r2SCAN_in_the_large_cell": 0.49}, "below_conduction_band_in_HSE06_eV": 4.38}, {"transition": "(+2/0)", "above_valence_band_eV": {"HSE06": 1.78, "PBE0": 2.15, "r2SCAN": 0.91, "r2SCAN_in_the_large_cell": 0.94}, "below_conduction_band_in_HSE06_eV": 3.88}, {"transition": "(0/-1)", "above_valence_band_eV": {"HSE06": 2.44, "PBE0": 2.83, "r2SCAN": 1.71, "r2SCAN_in_the_large_cell": 1.71}, "below_conduction_band_in_HSE06_eV": 3.22}], "levels_of_metastable_charges_between": [{"transition": "(+4/+3)", "above_valence_band_eV": {"HSE06": 1.36, "PBE0": 1.73, "r2SCAN": 0.43, "r2SCAN_in_the_large_cell": 0.46}, "below_conduction_band_in_HSE06_eV": 4.3}, {"transition": "(+3/+2)", "above_valence_band_eV": {"HSE06": 1.2, "PBE0": 1.58, "r2SCAN": 0.45, "r2SCAN_in_the_large_cell": 0.52}, "below_conduction_band_in_HSE06_eV": 4.46}, {"transition": "(+2/+1)", "above_valence_band_eV": {"HSE06": 2.06, "PBE0": 2.45, "r2SCAN": 1.24, "r2SCAN_in_the_large_cell": 1.27}, "below_conduction_band_in_HSE06_eV": 3.6}, {"transition": "(+1/0)", "above_valence_band_eV": {"HSE06": 1.49, "PBE0": 1.86, "r2SCAN": 0.58, "r2SCAN_in_the_large_cell": 0.61}, "below_conduction_band_in_HSE06_eV": 4.17}]}, "v_O": {"stable_charges_in_HSE06": [2, 1, 0, -1], "charge_transition_levels": [{"transition": "(+2/+1)", "above_valence_band_eV": {"HSE06": 3.05, "PBE0": 3.42, "r2SCAN": 2.26, "r2SCAN_in_the_large_cell": 2.3}, "below_conduction_band_in_HSE06_eV": 2.61}, {"transition": "(+1/0)", "above_valence_band_eV": {"HSE06": 4.18, "PBE0": 4.56, "r2SCAN": 3.48, "r2SCAN_in_the_large_cell": 3.49}, "below_conduction_band_in_HSE06_eV": 1.47}, {"transition": "(0/-1)", "above_valence_band_eV": {"HSE06": 5.39, "PBE0": 5.78, "r2SCAN": 4.55, "r2SCAN_in_the_large_cell": 4.53}, "below_conduction_band_in_HSE06_eV": 0.27}], "levels_at_or_just_beyond_an_edge_in_HSE06": [{"transition": "(-1/-2)", "above_valence_band_eV": {"HSE06": 5.86, "PBE0": 6.26, "r2SCAN": 5.12, "r2SCAN_in_the_large_cell": 5.13}, "below_conduction_band_in_HSE06_eV": -0.2, "below_conduction_band_in_PBE0_eV": 0.12}]}}, "states": [{"method": "HSE06", "charge": 6, "stable_for_fermi_levels_eV": [0.0, 0.35], "net_spin_μB": 1, "structure": "One N lies between the sites, with 2 O at 1.34 Å and 6 Y at 2.85 to 2.96 Å. A 4-fold site of O is empty, 2.42 Å from the N. A 4-fold site of O is empty, 2.46 Å from the N. The two empty sites are 3.93 Å apart. Its largest moments, in μB, are 0.59 on N, 0.17 on O and 0.17 on O.", "energy_eV": {"HSE06": 746.919}, "of_which_Kumagai_Oba_correction_eV": 4.057, "nearest_atoms": ["N -0.01 0.96 0.01", "O -0.81 1.74 -0.74", "O 0.82 1.74 0.72", "Y 0.01 -1.89 -0.01", "Y 0.45 0.53 2.87", "Y -0.44 0.53 -2.89", "Y -2.87 0.52 -0.14", "Y 2.88 0.52 0.13", "Y 2.85 -2.33 -2.46", "Y -2.84 -2.33 2.45", "O 1.21 -3.17 -1.15", "O -1.19 -3.17 1.14", "O -1.45 -0.90 -1.36", "O 1.46 -0.90 1.35", "O -3.94 -0.88 1.06", "O 3.95 -0.88 -1.07", "Y 0.01 3.86 -0.01", "O 1.30 1.46 -3.71", "O -1.29 1.47 3.69"], "next_state_found": {"method": "HSE06", "higher_by_eV": {"HSE06": 0.41}, "net_spin_μB": 1, "structure": "One O lies between the sites, with 1 N at 1.34 Å, 3 O at 2.19 to 2.73 Å and 3 Y at 2.35 to 2.42 Å. One N lies between the sites, with 2 O at 1.34 to 1.35 Å and 5 Y at 2.60 to 3.03 Å. A 4-fold site of O is empty, 3.12 Å from the O and 2.22 Å from the N. A 4-fold site of O is empty, 5.22 Å from the O and 4.86 Å from the N. A 4-fold site of O is empty, 1.17 Å from the O and 2.47 Å from the N. Those two atoms are 1.34 Å apart. Its largest moments, in μB, are 0.63 on N, 0.13 on O and 0.12 on O."}}, {"method": "HSE06", "charge": 5, "stable_for_fermi_levels_eV": [0.35, 0.45], "net_spin_μB": 2, "structure": "One N lies between the sites, with 1 O at 1.25 Å and 3 Y at 2.46 to 2.68 Å. A 4-fold site of O is empty, 1.11 Å from the N. A 4-fold site of O is empty, 3.86 Å from the N. The two empty sites are 3.70 Å apart. Of the host's other atoms, these have drawn apart: Y–O from 2.33 to 3.36 Å. Its largest moments, in μB, are 1.29 on N and 0.55 on O.", "energy_eV": {"HSE06": 747.271}, "of_which_Kumagai_Oba_correction_eV": 2.757, "nearest_atoms": ["N 1.40 -0.30 0.15", "O 2.21 0.63 0.02", "Y -0.96 -0.33 1.40", "Y 1.76 0.09 -2.25", "Y -0.66 -2.63 -1.62", "Y 1.83 -2.70 1.26", "Y -3.68 0.03 -1.30", "Y -3.75 2.89 1.21", "O -1.95 -1.14 -0.39", "Y -1.18 2.92 -1.73", "O -2.50 4.05 -0.28", "O 0.22 -3.76 0.09", "O -2.46 1.32 -2.65", "O -4.83 1.68 -0.36", "O 0.24 -1.18 -3.07", "O 0.34 -1.52 2.58", "O 3.23 -1.22 2.23", "O 0.09 1.42 2.12"], "next_state_found": {"method": "HSE06", "higher_by_eV": {"HSE06": 0.06}, "net_spin_μB": 0, "structure": "One N lies between the sites, with 2 O at 1.45 Å and 6 Y at 2.65 to 2.94 Å. A 4-fold site of O is empty, 2.36 Å from the N. A 4-fold site of O is empty, 2.36 Å from the N. The two empty sites are 3.93 Å apart."}}, {"method": "HSE06", "charge": 4, "stable_for_fermi_levels_eV": [0.45, 1.44], "net_spin_μB": 1, "structure": "One N lies between the sites, with 1 O at 1.36 Å and 3 Y at 2.44 to 2.66 Å. A 4-fold site of O is empty, 1.73 Å from the N. A 4-fold site of O is empty, 2.25 Å from the N. The two empty sites are 3.51 Å apart. Its largest moments, in μB, are 0.74 on N and 0.21 on O.", "energy_eV": {"HSE06": 747.719}, "of_which_Kumagai_Oba_correction_eV": 1.752, "nearest_atoms": ["N -0.13 -0.49 -0.40", "O -0.49 -1.73 -0.81", "Y 0.32 1.79 0.35", "Y -2.51 -1.38 0.39", "Y 0.27 -0.96 -2.82", "Y 0.42 -1.06 2.74", "Y 3.12 -0.73 0.52", "Y 2.72 1.80 -2.39", "Y -2.13 1.85 3.23", "O -0.82 0.23 4.08", "O -0.78 2.97 1.77", "O 4.04 0.57 -1.08", "O -1.09 -2.43 1.85", "O 1.80 0.31 -3.75", "O 1.63 0.58 1.73", "O 1.79 2.95 -0.69", "O -3.46 0.32 -0.56"], "next_state_found": {"method": "HSE06", "higher_by_eV": {"HSE06": 0.24}, "net_spin_μB": 1, "structure": "One N lies 0.93 Å from a 4-fold site of O, with 1 O at 1.37 Å and 3 Y at 2.30 to 2.55 Å. A 4-fold site of O is empty, 3.81 Å from the N. Of the host's other atoms, these have drawn apart: Y–O from 2.33 to 3.38 Å. Its largest moments, in μB, are 0.69 on N and 0.24 on O."}}, {"method": "HSE06", "charge": 3, "stable_for_fermi_levels_eV": null, "net_spin_μB": 0, "structure": "One N lies between the sites, with 1 O at 1.50 Å and 3 Y at 2.30 to 2.60 Å. A 4-fold site of O is empty, 1.68 Å from the N. A 4-fold site of O is empty, 2.28 Å from the N. The two empty sites are 3.51 Å apart.", "energy_eV": {"HSE06": 749.215}, "of_which_Kumagai_Oba_correction_eV": 0.937}, {"method": "HSE06", "charge": 2, "stable_for_fermi_levels_eV": [1.44, 1.68], "net_spin_μB": 1, "structure": "One N lies 0.52 Å from a 4-fold site of O, with 4 Y at 2.21 to 2.89 Å. A 4-fold site of O is empty, 2.63 Å from the N. Its largest moments, in μB, are 0.87 on N.", "energy_eV": {"HSE06": 750.596}, "of_which_Kumagai_Oba_correction_eV": 0.396, "nearest_atoms": ["N 0.89 0.96 0.07", "Y 0.19 0.24 -1.89", "Y 2.85 0.47 1.35", "Y 0.11 2.87 1.33", "Y 0.26 -2.59 1.43", "Y -2.68 -0.05 1.47", "Y -2.27 -2.60 -1.42", "O -1.36 -1.08 -2.76", "O -1.24 -1.38 2.61", "O -3.60 -1.35 -0.14", "O -1.32 -3.72 0.25", "Y 2.49 2.89 -1.36", "O 1.53 1.77 2.78", "O 1.65 1.47 -2.92"], "next_state_found": {"method": "HSE06", "higher_by_eV": {"HSE06": 0.12}, "net_spin_μB": 1, "structure": "One N lies on a 4-fold site of O, with 4 Y at 2.31 to 2.47 Å and 2 O at 2.88 to 2.94 Å. A 4-fold site of O is empty, 3.43 Å from the N. Its largest moments, in μB, are 0.85 on N."}}, {"method": "HSE06", "charge": 1, "stable_for_fermi_levels_eV": [1.68, 3.53], "net_spin_μB": 0, "structure": "One N lies on a 4-fold site of O, with 4 Y at 2.17 to 2.47 Å. A 4-fold site of O is empty, 2.90 Å from the N.", "energy_eV": {"HSE06": 752.273}, "of_which_Kumagai_Oba_correction_eV": 0.082, "nearest_atoms": ["N -0.97 -1.07 0.01", "Y -0.17 -0.20 -1.80", "Y -2.67 -0.40 1.35", "Y -0.05 -2.67 1.34", "Y -2.34 -2.70 -1.24", "Y -0.17 2.70 1.50", "Y 2.76 0.16 1.53", "Y 2.36 2.71 -1.36", "O 1.45 1.20 -2.69", "O 1.33 1.51 2.68", "O 3.70 1.46 -0.07", "O 1.40 3.83 0.31", "O -1.43 -1.67 2.90", "O -1.57 -1.37 -2.97", "O -3.98 -1.69 -0.11", "O -1.55 -4.10 0.33"], "next_state_found": {"method": "HSE06", "higher_by_eV": {"HSE06": 0.04}, "net_spin_μB": 0, "structure": "One N lies on a 4-fold site of O, with 4 Y at 2.20 to 2.34 Å. A 4-fold site of O is empty, 2.75 Å from the N."}}, {"method": "HSE06", "charge": 0, "stable_for_fermi_levels_eV": [3.53, 4.55], "net_spin_μB": 1, "structure": "One N lies on a 4-fold site of O, with 4 Y at 2.20 to 2.28 Å. A 4-fold site of O is empty, 2.83 Å from the N. Its largest moments, in μB, are 0.23 on Y, 0.20 on Y, 0.16 on Y and 0.12 on Y.", "energy_eV": {"HSE06": 755.799}, "of_which_Kumagai_Oba_correction_eV": 0, "nearest_atoms": ["N -0.21 -0.05 1.40", "Y -1.34 -1.26 -0.04", "Y 1.06 1.49 0.36", "Y 1.34 -0.88 2.83", "Y -1.28 1.38 2.82", "Y 1.42 -1.65 -2.49", "Y -1.38 1.50 -2.48", "O 0.10 -2.76 -0.97", "O -0.24 2.84 -1.05", "O -2.64 0.38 -0.98", "O 2.71 0.41 1.39", "O 0.20 2.86 1.85", "O 0.09 0.38 4.37", "O 2.50 0.03 -3.47"], "next_state_found": {"method": "HSE06", "higher_by_eV": {"HSE06": 0.03}, "net_spin_μB": 1, "structure": "One N lies on a 4-fold site of O, with 4 Y at 2.18 to 2.33 Å. A 4-fold site of O is empty, 3.04 Å from the N. Its largest moments, in μB, are 0.21 on Y, 0.19 on Y, 0.17 on Y and 0.15 on Y."}}, {"method": "HSE06", "charge": -1, "stable_for_fermi_levels_eV": [4.55, 5.61], "net_spin_μB": 0, "structure": "One N lies on a 4-fold site of O, with 4 Y at 2.22 to 2.30 Å. A 4-fold site of O is empty, 2.88 Å from the N.", "energy_eV": {"HSE06": 760.345}, "of_which_Kumagai_Oba_correction_eV": 0.152, "nearest_atoms": ["N -0.17 -0.23 -1.41", "Y 1.43 -1.07 -0.12", "Y -1.23 1.26 -0.15", "Y -1.19 -1.36 -3.04", "Y 1.81 1.29 2.60", "Y 1.07 1.23 -2.69", "Y -1.25 -1.42 2.27", "O 3.03 -0.18 1.32", "O -2.69 -0.12 0.99", "O 0.27 -2.66 0.98", "O 2.76 0.23 -1.58", "O 0.26 2.70 -1.14", "O 0.28 -0.10 -4.38", "O 0.21 2.35 3.76", "O -2.30 -2.58 -1.48"], "next_state_found": {"method": "HSE06", "higher_by_eV": {"HSE06": 0.06}, "net_spin_μB": 0, "structure": "One N lies on a 4-fold site of O, with 4 Y at 2.21 to 2.28 Å. A 4-fold site of O is empty, 3.51 Å from the N."}}, {"method": "HSE06", "charge": -2, "stable_for_fermi_levels_eV": [5.61, 5.66], "net_spin_μB": 1, "structure": "One N lies on a 4-fold site of O, with 4 Y at 2.22 to 2.30 Å. A 4-fold site of O is empty, 2.87 Å from the N. Its largest moments, in μB, are 0.25 on Y and 0.12 on Y.", "energy_eV": {"HSE06": 765.953}, "of_which_Kumagai_Oba_correction_eV": 0.506, "nearest_atoms": ["N -0.16 -0.23 -1.41", "Y 1.43 -1.06 -0.11", "Y 1.74 1.27 2.59", "Y -1.19 -1.35 -3.03", "Y -1.20 1.30 -0.13", "Y 1.07 1.23 -2.69", "Y -1.22 -1.40 2.30", "O -2.68 -0.11 0.99", "O 3.04 -0.18 1.32", "O 0.27 -2.67 0.97", "O 2.77 0.23 -1.59", "O 0.27 2.72 -1.21", "O 0.27 -0.11 -4.39", "O -2.30 -2.59 -1.48"], "next_state_found": {"method": "HSE06", "higher_by_eV": {"HSE06": 0.1}, "net_spin_μB": 1, "structure": "One N lies on a 4-fold site of O, with 4 Y at 2.20 to 2.26 Å. A 4-fold site of O is empty, 3.55 Å from the N. Its largest moments, in μB, are 0.22 on Y."}}, {"method": "HSE06", "charge": -3, "stable_for_fermi_levels_eV": null, "net_spin_μB": 2, "structure": "One N lies on a 4-fold site of O, with 4 Y at 2.22 to 2.30 Å. A 4-fold site of O is empty, 2.87 Å from the N. Its largest moments, in μB, are 0.25 on Y, 0.20 on Y and 0.11 on Y.", "energy_eV": {"HSE06": 771.798}, "of_which_Kumagai_Oba_correction_eV": 1.029}], "search": {"charges_tried": [-5, -4, -3, -2, -1, 0, 1, 2, 3, 4, 5, 6, 7, 8], "r2SCAN_relaxations_in_the_small_cell": 825, "r2SCAN_relaxations_in_the_main_cell": 100, "HSE06_relaxations": 40}, "host_crystal": {"lattice": "relaxed in r²SCAN", "primitive_cell_Å": ["5.3046 5.3046 5.3046", "5.3046 -5.3046 -5.3046", "-5.3046 5.3046 -5.3046"], "atoms_Å": ["Y 0.0000 0.0000 0.0000", "Y 0.0000 5.3046 0.0000", "Y 0.0000 0.0000 -5.3046", "Y 5.3046 0.0000 0.0000", "Y -2.3069 5.3046 -2.6523", "Y 7.6115 0.0000 -2.6523", "Y 2.3069 0.0000 -2.6523", "Y 2.9977 5.3046 -2.6523", "Y 2.6523 2.9977 0.0000", "Y 2.6523 2.3069 -5.3046", "Y 7.9569 2.3069 0.0000", "Y -2.6523 2.9977 -5.3046", "Y 0.0000 2.6523 -7.6115", "Y 5.3046 2.6523 2.3069", "Y 5.3046 2.6523 -2.9977", "Y 0.0000 2.6523 -2.3069", "O 1.0434 1.4936 -3.9266", "O 4.2612 3.8110 -1.3780", "O -1.0434 3.8110 -3.9266", "O 6.3480 1.4936 -1.3780", "O 1.0434 9.1156 -1.3780", "O 4.2612 -3.8110 -3.9266", "O -1.0434 6.7981 -1.3780", "O 6.3480 -1.4936 -3.9266", "O 1.3780 6.3480 -3.8110", "O 3.9266 -1.0434 -1.4936", "O 1.3780 4.2612 -1.4936", "O 3.9266 1.0434 -3.8110", "O 3.9266 6.3480 3.8110", "O 1.3780 -1.0434 -9.1156", "O 3.9266 4.2612 1.4936", "O 1.3780 1.0434 -6.7981", "O 1.4936 6.6826 1.0434", "O 3.8110 -1.3780 -6.3480", "O 3.8110 6.6826 -1.0434", "O 1.4936 -1.3780 -4.2612", "O 3.8110 3.9266 -4.2612", "O 1.4936 1.3780 -1.0434", "O 1.4936 3.9266 -6.3480", "O 3.8110 1.3780 1.0434"], "static_permittivity_in_r2SCAN_xx_yy_zz": [12.8, 12.8, 12.8], "supercells": {"small": {"atoms": 80, "nearest_image_Å": 10.6}, "main": {"atoms": 160, "nearest_image_Å": 15, "matrix": [[-1, 1, 0], [0, -1, 1], [1, 2, 1]], "k_point": [-0.02, -0.23, -0.25]}, "large": {"atoms": 320, "nearest_image_Å": 18.4}}}, "notes_on_the_results": {"notes_with_values_in_HSE06_unless_they_name_another_method": ["N_O–v_O(+6) has rearranged so that its parts' sites are 3.93 Å apart, against 2.92 Å for the nearest such sites, so its binding and levels aren't those of a plain pair on nearest sites. One on neighbouring sites was 0.41 eV higher.", "N_O–v_O(+6) moves, in r²SCAN, by -0.29 eV in the large cell, so its energy isn't converged with the size.", "N_O–v_O(+6) has a charge correction of 4.1 eV, so its energy is less sure.", "N_O–v_O(+6) fits a point charge poorly, so its correction may be off by 0.2 eV, by a rough estimate.", "N_O–v_O(+5) has another spin within 0.1 eV, so its spin is undecided.", "N_O–v_O(+5) moves, in r²SCAN, by -0.23 eV in the large cell, so its energy isn't converged with the size.", "N_O–v_O(+5) has a charge correction of 2.8 eV, so its energy is less sure.", "In HSE06 the host traps a hole by itself, 0.13 eV from the band's edge, so a further one that a defect holds no more than 0.05 eV deeper isn't counted."]}, "run_times": ["search of many r²SCAN relaxations, four at a time, in the small cell, 18 runs (79 to 80 atoms): 1,040 to 3,424 s each on 16 vCPUs (AMD EPYC, Intel Xeon).", "r²SCAN relaxation, in the main cell, 109 runs: 56 to 557 s each on 8 vCPUs (AMD EPYC, Intel Xeon).", "HSE06 band edges, in the primitive cell (40 atoms): 18 s on 32 vCPUs (AMD EPYC).", "r²SCAN band edges, in the primitive cell, 2 runs (40 atoms): 7 to 10 s each on 32 vCPUs (AMD EPYC).", "HSE06 relaxation, in the main cell, 41 runs: 6 to 38 s each on one H100.", "r²SCAN relaxation, in the large cell, 10 runs: 5 to 15 s each on one H100.", "PBE0 relaxation, in the main cell, 10 runs: 6 to 17 s each on one H100.", "PBE0 band edges, in the primitive cell (40 atoms): 13 s on 32 vCPUs (AMD EPYC)."]}